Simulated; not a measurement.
{"formula": "Hf3NiRhPdAl3", "space_group": "P-6", "property": "relaxed structure and formation energy", "method": {"name": "r²SCAN", "program": "dft", "known_error": "On alloys and other crystals with few anions or none in our tests, it missed measured formation enthalpies by 0.05 eV per atom and volumes by 1.5% on average. Its competing phases and elements may have used any of our builds. Put on one zero, their energies agreed within 0.13 meV per atom in nine of ten, but about one magnetic run in fifty ended in another state."}, "notes": ["A learned potential took the relaxation's first steps, and DFT finished it. No distortion of lower symmetry was looked for, except any that an order of spins or orbitals brings, so the crystal may be unstable against one.", "The values with spin–orbit coupling rest on a further run, with no atom moved. All the others leave it out.", "The hull is built from a list of measured and predicted phases of these elements, in the same method. Most of those were relaxed by a learned potential and then loosely by DFT, which in a few left the potential's cell as it was.", "In our tests the cohesive energies of 22 transition metals missed by 0.4 eV per atom on average, and a compound carries its elements' errors in proportion.", "The states at the Fermi level are averaged over about 0.1 eV.", "Our list of phases has no other structure of this formula, so none was compared."], "values": {"formation_energy_eV_per_atom": -0.798, "energy_above_hull_meV_per_atom": 0, "cohesive_energy_eV_per_atom": 5.69, "band_gap_eV": 0.0, "states_at_fermi_level_per_eV_per_atom": 0.3, "unenhanced_sommerfeld_coefficient_mJ_per_K2_per_mol_of_atoms": 0.71, "density_g_per_cm3": 9.88, "volume_Å3_per_atom": 16.52, "magnetic_order": "none", "formation_energy_with_spin_orbit_eV_per_atom": -0.799, "band_gap_with_spin_orbit_eV": 0.0, "states_at_fermi_level_with_spin_orbit_per_eV_per_atom": 0.31, "dimensions_of_bonding": 3, "is_polar": false, "nearest_neighbours_Å": {"Ni–Al": 2.44, "Hf–Rh": 2.72, "Pd–Al": 2.72}, "neighbours": {"Hf": "2 Rh at 2.72 Å, 2 Pd at 2.80 Å, 1 Ni at 2.85 Å, 6 Al (2 at 2.99, 2 at 3.02 and 2 at 3.04 Å) and 2 Hf at 3.36 Å", "Ni": "6 Al at 2.44 Å and 3 Hf at 2.85 Å", "Rh": "6 Hf at 2.72 Å and 3 Al at 2.75 Å", "Pd": "3 Al at 2.72 Å and 6 Hf at 2.80 Å", "Al": "2 Ni at 2.44 Å (87° apart), 1 Pd at 2.72 Å, 1 Rh at 2.75 Å and 6 Hf (2 at 2.99, 2 at 3.02 and 2 at 3.04 Å)"}, "shortest_distances_of_other_pairs_Å": {"Al–Al": 3.07, "Ni–Ni": 3.36, "Rh–Rh": 3.36, "Pd–Pd": 3.36}, "lowest_mixture_of_other_formulas": [{"formula": "Hf3Rh2PdAl3", "space_group": "P-62m", "share_of_atoms": 0.5, "formation_energy_eV_per_atom": -0.875, "structure_is_from": "OQMD"}, {"formula": "Hf3NiPd2Al3", "space_group": "P-62m", "share_of_atoms": 0.25, "formation_energy_eV_per_atom": -0.734, "structure_is_from": "OQMD"}, {"formula": "HfNiAl", "space_group": "P-62m", "share_of_atoms": 0.25, "formation_energy_eV_per_atom": -0.674, "structure_is_from": "the Materials Project"}], "energy_above_that_mixture_meV_per_atom": -8}, "structure": {"cell": {"a": 7.143, "c": 3.364}, "sites": [["Hf", "3j", 0.0086, 0.4025, 0], ["Ni", "1a", 0, 0, 0], ["Rh", "1d", "1/3", "2/3", 0.5], ["Pd", "1f", "2/3", "1/3", 0.5], ["Al", "3k", 0.2496, 0.2467, 0.5]], "relaxed_in": "r²SCAN", "before_relaxation": {"source": "a calculated one from the Open Quantum Materials Database", "space_group": "P-6", "cell": {"a": 7.179, "c": 3.381}, "sites": [["Hf", "3j", 0.0091, 0.4021, 0], ["Ni", "1a", 0, 0, 0], ["Rh", "1d", "1/3", "2/3", 0.5], ["Pd", "1f", "2/3", "1/3", 0.5], ["Al", "3k", 0.251, 0.2473, 0.5]]}}, "notes_on_the_results": {"notes": ["The formation energy is relative to hcp Hf, ferromagnetic fcc Ni, fcc Rh, fcc Pd (ferromagnetic in r²SCAN, unlike the real metal; the moments lower that metal by about 10 meV per Pd atom) and fcc Al.", "No lower state came from starting with parallel spins.", "Its electrons could fill whole bands, but these overlap the next by at least 1.49 eV."]}, "run_times": {"relaxation_and_ground_state": ["The learned potential PET-OMat, first guess at the structure, which DFT may not use (9 atoms): 11 s on 4 vCPUs (AMD EPYC).", "r²SCAN single point, 5 runs (9 atoms): from 9 s (275 k-points, light settings) to 22 s (735 k-points) on 4 vCPUs (AMD EPYC), summing to 80 s.", "r²SCAN relaxation, 2 runs (9 atoms): 11 s (297 k-points, 6 steps) and 16 s (735 k-points, 5 steps) on 16 vCPUs (AMD EPYC).", "r²SCAN single point with band energies (9 atoms, 432 k-points, bands at 181 k-points): 16 s on 16 vCPUs (AMD EPYC).", "r²SCAN single point with density of states (9 atoms, 144 k-points, 1,152-point k-mesh for the density of states): 25 s on 4 vCPUs (AMD EPYC).", "r²SCAN+SOC single point with density of states (9 atoms, 144 k-points, 1,152-point k-mesh for the density of states): 24 s on 16 vCPUs (AMD EPYC).", "Together these used 26 vCPU-minutes."]}}